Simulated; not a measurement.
{"series": "SiFI3*, on the clean faces of conductors", "what_changes": "the face", "about": "These values are gathered from the members' own records, and the series may have further members that aren't given here. A pair of members is compared in the methods that have both. The methods disagree on it if two put it in opposite orders, each by more than any stated margin, and it's otherwise too close to tell if one is within that margin. Signs are counted likewise. A percentage is null where the mean size is within the margin. Agreement between methods doesn't show that they're right.", "quantities": [{"quantity": "the energy of SiFI3(g) → SiFI3*, in eV", "methods_and_checks": ["Plane-wave PAW DFT. rev-vdW-DF2 made the structures and vibrations, from starts that learned potentials proposed, and r²SCAN+rVV10, optB88-vdW and RPBE are single points on those structures. optB88-vdW is close kin to rev-vdW-DF2, so their agreement shows little, and RPBE has no dispersion, so it binds large fragments too weakly. A star marks what is adsorbed. Each fragment is alone in its cell on a clean face, where a film that grows is crowded and rough. Energies are electronic, with no zero-point energy unless they say so. Against 9 binding energies of H, O and small molecules on Ru, Rh and Ir, derived from measurements, the mean absolute error was 0.33 eV (29% of the mean size) in rev-vdW-DF2, 0.49 (43%) in r²SCAN+rVV10, 0.33 (29%) in optB88-vdW and 0.29 (25%) in RPBE. In rev-vdW-DF2, all of them were too strong. RPBE's error is mostly that of NH₃ and two alkanes, which it binds too weakly or not at all. In rev-vdW-DF2, 7 differences between them of over 0.2 eV (0.61 on average) were 25% off, and 100% had the right sign. So rev-vdW-DF2 missed our pass mark (0.2 eV and 25%, with differences under 50% off and 85% right in sign). Trends between faces are barely tested. No measured case had a halogen, a precursor or a large ligand, or was on Mo or a compound."], "members": [{"member": "C49-TiSi₂(021)", "note": "In DFT 2 of its 5 starts didn't stay whole, and the lowest of those became SiFI2* + I*, so this minimum may be a high and short-lived one, whose energy is no guide to how strongly the face binds it.", "rev-vdW-DF2": -0.58, "r²SCAN+rVV10": -0.58, "optB88-vdW": -0.7, "RPBE": 0.29}, {"member": "C54-TiSi₂(111)", "rev-vdW-DF2": -0.67, "r²SCAN+rVV10": -0.63, "optB88-vdW": -0.75, "RPBE": 0.43}, {"member": "C54-TiSi₂(131)", "note": "In DFT 3 of its 5 starts didn't stay whole, and the lowest of those became SiFI2* + I*, so this minimum may be a high and short-lived one, whose energy is no guide to how strongly the face binds it.", "rev-vdW-DF2": -2.65, "r²SCAN+rVV10": -2.59, "optB88-vdW": -2.71, "RPBE": -1.13}, {"member": "CoSi(100)", "rev-vdW-DF2": -2.84, "r²SCAN+rVV10": -3.0, "optB88-vdW": -2.85, "RPBE": -1.23}, {"member": "CoSi₂(110)", "rev-vdW-DF2": -1.04, "r²SCAN+rVV10": -1.15, "optB88-vdW": -1.1, "RPBE": 0.21}, {"member": "CoSi₂(111)", "rev-vdW-DF2": -0.66, "r²SCAN+rVV10": -0.66, "optB88-vdW": -0.8, "RPBE": 0.32}, {"member": "CsCl-type RuSi(110)", "note": "In DFT 1 of its 5 starts didn't stay whole, and the lowest of those became SiFI2* + I*, so this minimum may be a high and short-lived one, whose energy is no guide to how strongly the face binds it.", "rev-vdW-DF2": -1.13, "r²SCAN+rVV10": -1.2, "optB88-vdW": -1.13, "RPBE": 0.27}, {"member": "HfSi(210)", "note": "In DFT 1 of its 5 starts didn't stay whole, and the lowest of those became SiFI2* + I*, so this minimum may be a high and short-lived one, whose energy is no guide to how strongly the face binds it.", "rev-vdW-DF2": -2.74, "r²SCAN+rVV10": -2.62, "optB88-vdW": -2.89, "RPBE": -1.34}, {"member": "IrSi(011)", "note": "In DFT 2 of its 5 starts didn't stay whole, and the lowest of those became SiFI2* + I*, so this minimum may be a high and short-lived one, whose energy is no guide to how strongly the face binds it.", "rev-vdW-DF2": -0.83, "r²SCAN+rVV10": -0.9, "optB88-vdW": -0.91, "RPBE": 0.36}, {"member": "MnP-type RhSi(011)", "note": "In DFT 2 of its 5 starts didn't stay whole, and the lowest of those became SiFI2* + I*, so this minimum may be a high and short-lived one, whose energy is no guide to how strongly the face binds it.", "rev-vdW-DF2": -0.88, "r²SCAN+rVV10": -0.92, "optB88-vdW": -0.98, "RPBE": 0.32}, {"member": "Mo₃Si(110)", "note": "In DFT 1 of its 3 starts didn't stay whole, and the lowest of those became SiFI2* + I*, so this minimum may be a high and short-lived one, whose energy is no guide to how strongly the face binds it.", "rev-vdW-DF2": -2.36, "r²SCAN+rVV10": -2.28, "optB88-vdW": -2.35, "RPBE": -0.79}, {"member": "Mo₅Si₃(110)", "rev-vdW-DF2": -0.81, "r²SCAN+rVV10": -0.77, "optB88-vdW": -0.87, "RPBE": 0.42}, {"member": "NbSi₂(10-12)", "rev-vdW-DF2": -0.76, "r²SCAN+rVV10": -0.73, "optB88-vdW": -0.82, "RPBE": 0.37}, {"member": "NiSi(111)", "rev-vdW-DF2": -0.73, "r²SCAN+rVV10": -0.77, "optB88-vdW": -0.83, "RPBE": 0.3}, {"member": "NiSi₂(111)", "rev-vdW-DF2": -0.67, "r²SCAN+rVV10": -0.67, "optB88-vdW": -0.81, "RPBE": 0.34}, {"member": "PtSi(011)", "note": "It has a pose 1.12 eV lower in rev-vdW-DF2 that counts as broken, though its Si–I distance is only 3.21 Å, so its energy depends on where a bond is taken to end. In DFT 3 of its 6 starts didn't stay whole, and the lowest of those became SiFI2* + I*, so this minimum may be a high and short-lived one, whose energy is no guide to how strongly the face binds it.", "rev-vdW-DF2": -0.64, "r²SCAN+rVV10": -0.7, "optB88-vdW": -0.77, "RPBE": 0.31}, {"member": "TaSi₂(10-12)", "rev-vdW-DF2": -0.66, "r²SCAN+rVV10": -0.65, "optB88-vdW": -0.78, "RPBE": 0.31}, {"member": "Ti₅Si₃(0001)", "note": "It has no spin in r²SCAN+rVV10, which would make the slab a stronger magnet. Its energy includes rev-vdW-DF2's change with spin less the clean slab's, of 0.00 eV. In DFT 3 of its 4 starts didn't stay whole, and the lowest of those became F* + 3 I* + Si*, so this minimum may be a high and short-lived one, whose energy is no guide to how strongly the face binds it.", "rev-vdW-DF2": -1.95, "r²SCAN+rVV10": -1.78, "optB88-vdW": -2.0, "RPBE": -0.51}, {"member": "ZrSi₂(021)", "note": "In DFT 1 of its 5 starts didn't stay whole, and the lowest of those became SiFI2* + I*, so this minimum may be a high and short-lived one, whose energy is no guide to how strongly the face binds it.", "rev-vdW-DF2": -0.83, "r²SCAN+rVV10": -0.7, "optB88-vdW": -0.92, "RPBE": 0.19}, {"member": "hexagonal MoSi₂(10-11)", "rev-vdW-DF2": -0.69, "r²SCAN+rVV10": -0.7, "optB88-vdW": -0.82, "RPBE": 0.32}, {"member": "tetragonal MoSi₂(110)", "rev-vdW-DF2": -3.13, "r²SCAN+rVV10": -3.02, "optB88-vdW": -3.14, "RPBE": -1.46}, {"member": "tetragonal MoSi₂(112)", "r²SCAN+rVV10": -1.74, "optB88-vdW": -1.94, "RPBE": -0.64}, {"member": "tetragonal WSi₂(112)", "rev-vdW-DF2": -0.76, "r²SCAN+rVV10": -0.77, "optB88-vdW": -0.87, "RPBE": 0.32}, {"member": "δ-Ni₂Si(100)", "rev-vdW-DF2": -1.79, "r²SCAN+rVV10": -1.97, "optB88-vdW": -1.83, "RPBE": -0.47}]}]}